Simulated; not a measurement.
{"formula": "PtCu", "space_group": "R-3m", "property": "lattice thermal conductivity", "of": {"temperature_K": 600}, "method": {"name": "the phonons' Boltzmann equation with three-phonon, four-phonon and isotope scattering but none by electrons, and wave-like tunnelling between branches, on forces from r²SCAN", "program": "The DFT code, phono3py 4.13 and FourPhonon 1.3, with our own scripts for the force constants", "known_error": "In our test on six metals, against the lattice's part in published calculations that have the electrons' scattering, three came within 15% and three were about 2 to 4 times too high, and four carbides and nitrides that we checked for their high values were 4 to 9 times too high."}, "notes": ["The conductivity is a mean over directions, for the perfect lattice as it is at 0 K, whether or not that survives to this temperature.", "The force constants were fitted to the forces in 86 randomly displaced supercells, without the long-range forces of Born charges, which need a gap.", "In r²SCAN the crystal has no gap, or one of under 0.1 eV. Heat that electrons carry, which is most of a good metal's, is left out, and so is their scattering of phonons. In our test, InAs, InSb and black phosphorus, whose calculated gaps are under 0.1 eV, came within 13% of their measured conductivities. Cu, TiC and θ-TaN came within 15% of the lattice's part in published calculations that have that scattering, but W was 4 times as high. Al was about 2 to 3.5 times as high as published even without it.", "The strongest bonds set the cubic forces' share, which says little of a loosely held atom.", "The carriers' medians are weighted by the heat that each mode carries, and that of the free path needn't be the product of the other two. These medians follow whichever modes still carry the heat, so more scattering can raise them.", "Branches are counted from the lowest at each wavevector.", "The phonons' mesh has 10,935 wavevectors, and a listed mode's share of the heat is that of all its equivalent wavevectors together. The modes nearest Γ also stand for the longer waves that the mesh misses, so their shares, and those of the lowest frequencies, depend on the mesh. The four-phonon rates are sampled at random, so the lifetime and share of a mode that is scattered mostly that way can be far off.", "Tunnelling between branches is in the conductivity, and is left out of the shares of the heat and of the medians. Tunnelling isn't calculated again for any figure in grains, with one isotope or without four-phonon scattering.", "The grains' walls are taken to scatter every phonon.", "The heat capacity and the diffusivity too are the vibrations' alone.", "The supercells' electrons are smeared by 0.2 eV, which weakens any anomaly that comes from the Fermi surface.", "Wavevectors q are in the reciprocal axes of the conventional cell.", "The values leave out spin–orbit coupling."], "caution": "Some of these results are doubtful; see the notes after them.", "values": {"conductivity_W_per_m_K": 2.8, "conductivity_by_axis_W_per_m_K": {"a": 3.0, "b": 3.0, "c": 2.2}, "isotopically_pure_conductivity_W_per_m_K": 2.8, "conductivity_in_100_nm_grains_W_per_m_K": 2.4, "lattice_thermal_diffusivity_mm2_per_s": 0.92, "isochoric_heat_capacity_MJ_per_m3_K": 3.01, "heat_carriers": {"median_free_path_nm": 5.7, "median_speed_km_per_s": 2.1, "median_lifetime_ps": 2.2, "percent_of_heat_capacity_that_carries_half_the_heat": 2.8}, "frequency_below_which_heat_is_carried_cm-1": {"50%": 72, "90%": 140}, "percent_of_heat_by_frequency_cm-1": {"0 to 20": 7, "20 to 40": 19, "40 to 60": 15, "60 to 80": 13, "80 to 100": 13, "100 to 120": 13, "120 to 140": 10, "140 to 160": 6, "over 160": 4}, "percent_of_heat_by_branch": {"1": 22, "2": 29, "3": 34, "4": 7, "5": 7, "6": 0}, "modes_that_carry_the_most_heat": [{"branch": 3, "at": "q = (1/27, 0, 0)", "equivalent_wavevectors": 6, "frequency_cm-1": 24, "speed_km_per_s": 4.7, "lifetime_ps": 31, "percent_of_heat": 3.8}, {"branch": 3, "at": "q = (1/27, 0, 1/5)", "equivalent_wavevectors": 6, "frequency_cm-1": 31, "speed_km_per_s": 4.1, "lifetime_ps": 29, "percent_of_heat": 2.5}, {"branch": 2, "at": "q = (1/27, 0, 0)", "equivalent_wavevectors": 6, "frequency_cm-1": 13, "speed_km_per_s": 2.5, "lifetime_ps": 41, "percent_of_heat": 1.5}, {"branch": 1, "at": "q = (1/27, 0, 0)", "equivalent_wavevectors": 6, "frequency_cm-1": 10, "speed_km_per_s": 2.0, "lifetime_ps": 60, "percent_of_heat": 1.4}, {"branch": 3, "at": "q = (0, 1/27, 1/5)", "equivalent_wavevectors": 6, "frequency_cm-1": 33, "speed_km_per_s": 4.4, "lifetime_ps": 14, "percent_of_heat": 1.4}, {"branch": 3, "at": "q = (0, 0, 1/5)", "equivalent_wavevectors": 2, "frequency_cm-1": 24, "speed_km_per_s": 4.5, "lifetime_ps": 30, "percent_of_heat": 1.3}, {"branch": 3, "at": "q = (1/27, 1/27, 1/5)", "equivalent_wavevectors": 12, "frequency_cm-1": 46, "speed_km_per_s": 4.4, "lifetime_ps": 6.7, "percent_of_heat": 1.1}, {"branch": 1, "at": "q = (1/27, 0, 1/5)", "equivalent_wavevectors": 6, "frequency_cm-1": 18, "speed_km_per_s": 2.6, "lifetime_ps": 26, "percent_of_heat": 0.9}], "heat_capacity_weighted_anharmonic_linewidth_percent_of_frequency": 6.4, "cubic_forces_at_classical_thermal_displacements_percent_of_harmonic": 25, "four_phonon_percent_of_heat_carrying_phonons_scattering": 16, "tunnelling_percent_of_conductivity": 4}, "structure": {"cell": {"a": 2.72, "c": 12.748}, "sites": [["Pt", "3a", 0, 0, 0], ["Cu", "3b", 0, 0, 0.5]], "relaxed_in": "r²SCAN", "starting_structure": "a calculated one from the Materials Project"}, "ground_state": {"method": "r²SCAN", "program": "dft", "energy_above_hull_meV_per_atom": 0, "magnetic_order": "none"}, "notes_on_the_results": {"notes": ["The conductivity would be 22% higher without four-phonon scattering, and 2% lower in the relaxation-time approximation.", "Our own correction for the longest sound waves, which phono3py's mesh samples poorly, gives 6% of the conductivity.", "At 600 K its phonons are strongly damped. Heat then also shifts their frequencies, which is left out, and can change the value by a third or more.", "A separate calculation of its harmonic spectrum, by frozen waves, found no imaginary mode at its own wavevectors.", "The remaining notes are on the crystal's structure and ground state.", "Learned potentials relaxed some other structures of this formula and put them higher, and DFT didn't calculate them, so one may still be lower."]}, "run_times": {"this_property": ["Drawing of randomly displaced supercells: 1 s on 4 vCPUs (Intel Xeon).", "r²SCAN single point, 88 runs: from 15 s (18 atoms, 72 k-points) to 3.0 min (30 atoms, 128 k-points) on 16 vCPUs, summing to 63 min.", "r²SCAN single point, 2 runs (16 atoms, 81 k-points): 32 to 33 s each on 4 vCPUs (AMD EPYC).", "phono3py and FourPhonon, phonon Boltzmann transport with three-phonon scattering and randomly sampled four-phonon processes, after a fit of force constants to given forces (2 atoms, 10,935 three-phonon q-points): 10 min on 16 vCPUs (AMD EPYC).", "Together these used 20 vCPU-hours."]}}